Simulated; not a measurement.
{"formula": "Mg3P2", "space_group": "Ia-3", "property": "electronic permittivity and Born charges", "method": {"name": "HSE06 perturbation theory, with the ions held, on the structure from r²SCAN", "program": "dft", "known_error": "In our tests of HSE06 on 19 crystals without moments, the electronic permittivity was typically 2% from the measured one, and at worst 35% too low."}, "notes": ["Those differ slightly, which adds to the error of any difference between the runs, and can by itself fail a check.", "The indices and the reflectance, at normal incidence, hold well below the gap and above the vibrations, and the polarisability is by Clausius and Mossotti's relation.", "Tensors have x along a and y in the plane of a and b, and a Born tensor is that of the atom at its site's listed position, with a row for each direction of the field. An element's sites are numbered in the structure's order.", "The structure's stability wasn't tested in HSE06.", "The remaining notes are on the crystal's structure and ground state.", "The gap in r²SCAN is typically 20 to 30% too narrow, by our tests."], "caution": "Some of these results are doubtful; see the notes after them.", "structure": {"cell": {"a": 12.011}, "sites": [["Mg", "48e", 0.1038, 0.1362, 0.6299], ["P", "8a", 0, 0, 0], ["P", "24d", 0.2737, 0, 0.25]], "relaxed_in": "r²SCAN", "starting_structure": "a measured one from the Crystallography Open Database"}, "values": {"electronic_permittivity": 6.38, "refractive_index": 2.53, "principal_refractive_indices": [2.525, 2.525, 2.525], "birefringence": 0.0, "reflectance_below_the_gap": 0.187, "electronic_polarisability_Å3_per_formula_unit": 16.6, "electronic_permittivity_tensor": [[6.38, 0, 0], [0, 6.38, 0], [0, 0, 6.38]], "born_charges_e": [{"site": "Mg", "mean": 1.88, "tensor": [[1.75, 0.05, -0.14], [-0.16, 1.77, 0.22], [-0.13, 0.21, 2.12]]}, {"site": "P1", "mean": -2.88, "tensor": [[-2.88, 0.45, 0.25], [0.25, -2.88, 0.45], [0.45, 0.25, -2.88]]}, {"site": "P2", "mean": -2.8, "tensor": [[-2.69, 0, 0], [0, -2.76, -0.27], [0, -0.42, -2.96]]}]}, "ground_state": {"method": "r²SCAN", "program": "dft", "energy_above_hull_meV_per_atom": 0, "magnetic_order": "none"}, "notes_on_the_results": {"notes": ["The field's k-mesh was a little too coarse. So HSE06's response is corrected by two thirds of the change that r²SCAN shows from that mesh to a converged one, since HSE06's electronic permittivity changed by about that share in our tests. Uncorrected, the mean electronic permittivity is 6.21."]}, "run_times": {"this_property": ["HSE06 single point (40 atoms, 2×2×2 k-mesh): 25 s on 16 vCPUs (AMD EPYC).", "HSE06 DFPT permittivity and Born charges with their ground state (40 atoms, 2×2×2 k-mesh): 14 min on 32 vCPUs (Intel Xeon).", "r²SCAN DFPT permittivity and Born charges with their ground state (40 atoms, 2×2×2 k-mesh): 87 s on 16 vCPUs (AMD EPYC).", "r²SCAN DFPT permittivity and Born charges with their ground state (40 atoms, 3×3×3 k-mesh, further k-points of its own for the field's response): 58 s on 16 vCPUs (AMD EPYC).", "Together these used 8.2 vCPU-hours."]}}